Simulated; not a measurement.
{"formula": "HfZrZn2", "space_group": "P4/mmm", "property": "optical response and colour of a metal", "method": {"name": "r²SCAN", "program": "dft", "known_error": "In our tests on 21 metals, its reflectance near 633 nm missed the measured one by 4 percentage points in the median, but by 19 to 28 in copper, TiN and AuAl₂, and in an earlier test by 38 in VN."}, "notes": ["The spectrum is that of independent particles, without local fields or spin–orbit coupling. The free electrons' damping isn't calculated, but taken as 0.1 eV. The transitions between bands are smeared by 0.1 eV, and their lifetimes, which would smooth peaks and dips, are left out.", "A reflectance is a flat surface's at normal incidence, and the colour is that of its mirror reflection in daylight. They and ε are means over polarisations. The film is free-standing and has that mean ε, and the sunlight is AM1.5G. The sphere is far smaller than the wavelength, and a value for a range is a mean over photon energy. The dip is the lowest clear local minimum from 390 to 750 nm, and its place is only rough.", "The lowest plasmon is taken as the first energy at which ε₁ rises through zero with an ε₂ under 2, or under 5 if that zero is sharp. The strongest peak of energy loss can lie far higher. Over 8 eV ε₁ often grazes zero, so the plasmon can be many eV wide, and another zero could have counted. Its energy hasn't been tested against measurement."], "structure": {"cell": {"a": 4.668, "c": 3.302}, "sites": [["Hf", "1a", 0, 0, 0], ["Zr", "1c", 0.5, 0.5, 0], ["Zn", "2e", 0, 0.5, 0.5]], "relaxed_in": "r²SCAN", "starting_structure": "a calculated one from the Alexandria database"}, "values": {"unscreened_plasma_energy_of_free_electrons_eV": 2.3, "polarisation_of_plasmon_and_onset": "none, as they are those of the mean ε", "lowest_plasmon_eV": 15.67, "interband_onset_eV": null, "reflectance_percent": {"450 nm": 55, "550 nm": 57, "633 nm": 55, "650 nm": 54}, "permittivity_at_633_nm": {"ε1": 8.2, "ε2": 27}, "dip_in_reflectance": {"wavelength_nm": 390, "reflectance_percent": 47}, "interband_ε2": {"0.5 eV": 49, "0.75 eV": 39, "1 eV": 29, "1.25 eV": 25, "1.5 eV": 27, "2 eV": 28, "3 eV": 14, "5 eV": 7.1}, "colour_CIELAB": {"L*": 80, "a*": -2, "b*": 2, "C*": 3}, "sunlight_absorbed_by_an_opaque_piece_percent": 45, "daylight_through_a_10_nm_film_percent": 17, "width_of_hyperbolic_range_eV": 0.0, "absorption_of_a_small_sphere_in_water_um2_per_um3": {"400 to 700 nm": 13, "700 to 1350 nm": 4.4}, "mean_interband_ε2_from_800_to_2500_nm": 32}, "ground_state": {"method": "r²SCAN", "program": "dft", "energy_above_hull_meV_per_atom": 19, "magnetic_order": "none"}, "notes_on_the_results": {"notes": ["The free electrons' plasma energy is 2.30 eV (2.3 across c and 2.4 along c). The mean ε₁ first rises through zero at 0.27 eV, but with an ε₂ of 81 that is too damped to count as a plasmon. The lowest zero that is sharp, or has little loss, is the plasmon at 15.67 eV.", "The mean ε₂ of the transitions between bands is already over 1 at 0.3 eV, the lowest energy that is looked at, so no onset is given. A clear window, in which it stays under 1 just above the plasmon, is looked for only where the plasmon lies under 5 eV.", "The absorption of a small sphere of it in water has no strong, clear peak between 0.5 and 5 eV, but rises to 73 μm² per μm³ by 5 eV. The sphere's plasmon needs ε₁ near −3.5 and a small ε₂.", "From 5.95 eV to 6.09 eV, ε₁ is negative for one polarisation and positive for another, and that is the widest of several such stretches. But to count as hyperbolic it has to be larger in size than ε₂ in both, and no such range is 0.05 eV wide. Within that stretch it comes nearest at 6.04 eV, where ε is 0.29 + 5.2i across c and −0.13 + 5.4i along c."]}, "run_times": {"this_property": ["r²SCAN single point with independent-particle optics (4 atoms, 784 k-points, 392-point k-mesh for the optics, 64 bands, k·p interpolation between the k-points): 45 s on 4 vCPUs (Intel Xeon)."]}}